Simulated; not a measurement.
{"film": "Ni", "face": "Ni(111)", "precursor": "Ni(iPr-dad)2", "co_reactants": ["O2", "NH3"], "abbreviations": {"iPr-dad": "1,4-diisopropyl-1,4-diazabutadiene, C8H16N2"}, "about": "A calculated cycle of thermal atomic layer deposition (ALD), in growth on one face of the film itself, so it says nothing of nucleation on another material. Its values are calculated, and use a measurement only where they say so. The precursor and the process may never have been tried, and volatility wasn't calculated. * marks an adsorbed species, (g) a gas and (s) a solid. Formulas show which atoms are joined, and no multiple bonds.", "caveat": "In rev-vdW-DF2's tests of this slab with Cl, CO and an adatom, a finer k-mesh than the energies' moved an energy of adsorption by up to 0.01 eV (0.8%), a wider cell (where the site was the same) by 0.007 eV (0.4%), and more held layers by 0.01 eV (0.6%), where the percentages are of those energies' mean size. r²SCAN+rVV10 makes the clean slab a stronger magnet than rev-vdW-DF2 does (0.81 μB an atom against 0.65), and can stand apart on it: counted from CH₄ and H₂, it puts a C atom 0.48 eV higher, against at most 0.13 on the pure metals without spin.", "series": ["Thermal ALD on Ni(111) with O2 and then NH3, in which the metal's precursor changes", "Thermal ALD on Ni(111) from Ni(iPr-dad)2, in which the co-reactant changes", "Thermal ALD from Ni(iPr-dad)2 and O2 and then NH3, in which the film or its face changes"], "conditions": "Ni(iPr-dad)2 at 10 Pa for 2 s, then O2 at 100 Pa for 10 s, then NH3 at 100 Pa for 10 s, each followed by 5 s in vacuum.", "method": {"slab": "The slab was cut from the crystal at rev-vdW-DF2's lattice (a = 3.497 Å), and is 6.1 Å thick, with its lowest 50% of atoms held. It's a magnet in rev-vdW-DF2, with up to 0.7 μB on an atom, and the learned potentials that proposed its structures take no spin.", "dft": "Plane-wave PAW DFT in our DFT code. Each adsorbed fragment and each step was calculated alone on a slab about 11 to 14 Å wide. Learned potentials proposed poses and paths, and rev-vdW-DF2 gave the structures and the adsorbates' harmonic vibrations. r²SCAN+rVV10, optB88-vdW and RPBE are single points on those. optB88-vdW is close kin to rev-vdW-DF2, so their agreement shows little. RPBE has no dispersion, and can leave a molecule unbound on those structures, which acts as a false barrier to its landing, so its kinetics means little for bulky precursors.", "network": "The steps were listed by rule: the loss of each ligand, the scissions of small fragments, chosen transfers of H and of ligands, and the ways to volatile products. A step outside that list may be faster. A metal complex or silane that any of our cycles doses is taken only in the pose in which it lands, even where a step makes it on the face. Some have a form that is lower by 0.2 to about 2 eV, so such a step can be far too slow. A larger ligand breaks down only by the one or two routes that a rough search with the learned potential PET-MAD found easiest, and takes H in one order. That choice matters: for one Ru precursor, adding other cycles' carbon fragments cut the growth 7 to 600 times, and the precursor's own deposition thousands of times.", "rates": "Harmonic transition-state theory, on the adsorbates' own modes less a saddle's lowest, with those under 50 cm⁻¹ raised to that, and ideal gases with their full entropy. There's no tunnelling, and equivalent paths count once. Diffusion and a molecule's landing in its adsorbed state are assumed to have no barrier. An atom joins or leaves a solid, with no barrier, as a bare adatom. On a flat face a lone one usually lies well above the solid, so the last ligand may leave more easily at a real step or island. A metal atom can also do so with one of the face's O, as at a kink, and in a further run with one halogen. Either can give etching, which may or may not be real. Where DFT's layers of a compound film's own elements, or of Al or Zn, gather into islands, atoms also pass straight between those and the solids, which can speed etching as well as growth, though a step's values are a lone adatom's. Other atoms first have to leave theirs.", "simulation": "Our own mean-field rate equations, with 15 sites a nm² and nothing fitted to measurements, ran from the clean face for up to 100 cycles. Residues can go on building up for thousands, so even a growth that isn't marked as still changing may later fall, or stop. By-products never return, one with a metal, Si or B but no C or H leaves no faster than its vapour pressure in that functional allows (where it isn't also a reactant, and the calculated solids and 100 Pa of O2 can make it up; RPBE's is often many powers of ten above the others', and can give false etching), and the face keeps its structure. In a cycle, residues stay on top and block the face, and a solid that their chemical potentials favour is only noted. The precursor was also run by itself, on the steps that all its cycles on this face share, and once more with its metal's carbides, nitrides, oxides and phosphides free to grow and one atomic layer of the film within reach. Any carbon of its own can also become graphite, with no barrier, in a third such run, and in no other. In those three its own O, and its N except on a nitride, are crowded as its other fragments are. No other solid has a surface of its own, so the model can miss the growth of an oxide that ends a real window. The cycles ended sooner only where they repeated exactly, or were very slow to integrate. Any others are marked as still changing if their deposit varied by over 5% plus 0.005 atoms a nm² in the last 30, unless they swing. A swing's mean can depend on the time steps. Bare foreign adatoms that are under 1e-20 a site name no solid, unless the face also holds islands of them, or bare carbon chains.", "crowding": "A fragment's binding weakens as in DFT's layers of it, or of one with the same two or more atoms other than H, and steeply beyond the densest, which a small cell can make too sharp for a large ligand. Any other, and NH3, is raised by the layer's spreading pressure times its van der Waals footprint, and if it's volatile by at most its binding. Any attraction in DFT's layers is left out, unless single atoms gather into islands. A gas with a calculated vapour pressure counts as volatile above 1e-4 Pa, a sharp switch that can itself start or stop the growth. Only this cycle's own layers lend their curves, so another cycle on this face may crowd the same fragment differently. A molecule that may lie on top of the layer takes almost no room, so one that evaporates slowly can pile up past a layer. A metal complex's saddle is raised as its reactants are, and any other by the mean of its two sides. There are no hydrogen bonds between unlike species, so NH3 and H2O are hindered too much. In 5678 of our rev-vdW-DF2 calculations of a fragment or a saddle in a layer of another, made after this rule was chosen, the mean rise was 0.52 eV, and 0.80 eV by this rule, whose mean error was 0.50 eV (77% of the rises' mean size). 40% of those layers were of O, CO, Cl or F, and 75% on pure metals. A full layer can jam, since a step's products need their whole size in it, which can give a false lack of growth. Growth can be very sensitive to those sizes: making one residue 7% smaller cut one cycle's a hundredfold, and giving fragments that differ only in H their own sizes, in place of one, moved some onsets by over 200 K, in several functionals alike. The model also assumes that H crowds only H, that bare metal atoms crowd only each other, that a co-reactant's own O, N, halogen, Si, B, Al or Zn species crowd only each other (but for O beside a halide or oxide precursor), and that all the rest crowd each other. In DFT's layers those groups do crowd each other. The assumption stands in for a real layer's defects and for reactions on top of it, so the groups' amounts can add up to more than a real face holds. One further run has a single group. Where a layer was calculated in two cells, and its lone fragment binds more strongly in the wider one than in the narrower, that gain is left out, as is any smaller repulsion."}, "checks_against_measurements": ["This model missed our pass mark against published processes (70% of each outcome right, and temperatures within 50 K, better than guessing their median and 75% in order). So did an earlier version, whose cases guided its changes. It ran at its own doses, on flat faces, and is fitted to no case, but wasn't built blind to any. Growth counted, self-limited or not, at any temperature that the paper tried, unless one foreign solid stayed favoured. The figures are rev-vdW-DF2's. Its new cases are too few for a pass. Of 6 processes that grew the metal, it grew it in 3, but all of those are just old cases with one more dose. In 6 that grew an oxide or a nitride, it grew no metal, but nothing else either. For 7 precursors, its temperatures of decomposition were a mean 219 K from the published ones (42% of the absolute temperature; +162 K with its sign), or 120 K (23%; +40 K) if their carbon can become graphite, against 85 K for guessing their median. Many of the published ones are only upper bounds, and one is disputed. On the old cases, which are no test of the changes, it grew the metal in 19 of the 24 that did (RPBE in 4, and rev-vdW-DF2 in 2 if every adsorbate crowds every other), and wrongly in 3 of the 11 that didn't. It was off by 78 K (16%; +58 K) in 18 lowest reported temperatures of growth, against 47 K for guessing, and by 267 K (50%; +255 K) in 8 of decomposition, or 126 K (24%; +37 K) with graphite, against 86 K. Temperatures outside 50 to 650 °C count as those ends, and without graphite 9 of the 15 precursors didn't decompose below 650 °C. Most of the processes that grew the metal burn the ligands of Ru, Rh or Ir, and none confirms the model's growth from a chloride, or of a silicide or an aluminide.", "The model also missed our pass mark on published processes for Co, Cu, Ni, Pt, W and four nitrides, with no silicide or aluminide among them. They were listed beforehand, but the model was then changed after runs on closely related cycles, and a few weren't calculated. In rev-vdW-DF2 it grew the metal in 13 of 15 that did (7 if every adsorbate crowds every other, and 4 in RPBE), though two of those were only a Cu precursor's own decomposition. The count stayed at 13 until more of nitrogen's steps were added, which made it 14, but that came after these results had been seen, so the gain is no test. It grew the metal in just 2 of 12 more that had been set aside as poorer tests. It grew a conducting nitride in 2 of 10 that did, and only from 450 °C. Of 28 that gave an oxide, another nitride or nothing, it wrongly grew the conductor in 11 (4 with that crowding), and nothing in 14. With O₂ or O₃ as the only co-reactant, all 12 processes of Co, Cu, Ni and W really gave oxides, but it gave the metal in 7. It was off by a mean 122 K (23% of the absolute temperature; +89 K with its sign) in 11 lowest reported temperatures of growth, most of all on the nitrides, against 79 K for guessing their median. In 11 temperatures of decomposition, many only bounds and none on Cu or Ni, it was off by 264 K (51%; +264 K), or 135 K (26%; +84 K) with graphite, against 66 K. Those figures count as 650 °C the 2 that didn't grow below that, and the 7 that didn't decompose (1 with graphite).", "Against the tabulated enthalpies of 26 whole reactions of 12 precursors (halides, carbonyls and RuO₄), for each molecule of precursor, the mean absolute error was 1.57 eV (47% of the mean size) in rev-vdW-DF2, 1.59 (47%) in r²SCAN+rVV10, 1.94 (57%) in optB88-vdW and 1.76 (52%) in RPBE. Every one was too far uphill in every method, so the methods' spread doesn't show this error. VASP repeated three of them in all but RPBE, and was a further 0.05 to 0.36 eV uphill (2% to 13% of the error). In rev-vdW-DF2, 93 differences between them of over 0.3 eV (5.1 on average) were 15% off, and 95% had the right sign. So rev-vdW-DF2 missed our pass mark (0.5 eV and 15%). For 3 that burn two precursors' ligands, the mean absolute error was 5.53 eV (8.9% of the mean size) in rev-vdW-DF2, 4.46 (7.1%) in r²SCAN+rVV10, 5.67 (9.1%) in optB88-vdW and 4.88 (7.8%) in RPBE. So rev-vdW-DF2 missed our pass mark (the same).", "Against 15 barriers of small molecules on Ru, Rh, Ir and NiAl, derived from measurements (three are those of functionals that match molecular beams, one of them RPBE), the mean absolute error was 0.41 eV (46% of the mean size) in rev-vdW-DF2, 0.50 (55%) in r²SCAN+rVV10, 0.35 (39%) in optB88-vdW and 0.16 (18%) in RPBE. On average rev-vdW-DF2 put the 7 from the gas 0.56 eV (77%) too low, the 5 splittings on the surface 0.29 eV (31%) too low and the 3 recombinations 0.28 eV (22%) too high. In rev-vdW-DF2, 29 differences between them of over 0.2 eV (0.87 on average) were 58% off, and 86% had the right sign. So rev-vdW-DF2 missed our pass mark (0.2 eV and 25%, with differences under 50% off and 85% right in sign). RPBE met it. Trends between faces are barely tested. No measured case had a halogen, a precursor or a large ligand, or was on Mo or a silicide.", "Against 9 binding energies of H, O and small molecules on Ru, Rh and Ir, derived from measurements, the mean absolute error was 0.33 eV (29% of the mean size) in rev-vdW-DF2, 0.49 (43%) in r²SCAN+rVV10, 0.33 (29%) in optB88-vdW and 0.29 (25%) in RPBE. In rev-vdW-DF2, all of them were too strong. RPBE's error is mostly that of NH₃ and two alkanes, which it binds too weakly or not at all. In rev-vdW-DF2, 7 differences between them of over 0.2 eV (0.61 on average) were 25% off, and 100% had the right sign. So rev-vdW-DF2 missed our pass mark (0.2 eV and 25%, with differences under 50% off and 85% right in sign). Trends between faces are barely tested. No measured case had a halogen, a precursor or a large ligand, or was on Mo or a compound."], "this_network": {"fragments": 117, "steps": {"with a saddle": 217, "left out for want of a value": 1}, "layers": 17, "left_out": ["Ni(iPr-dad)2* + O* → Ni(iPr-dad)* + CH3CH(CH3)NCH(O)CHNCH(CH3)CH3*"]}, "how_steps_are_given": "Each functional's list is the reaction energy and the barrier (electronic, in eV), and log10 of the rate constant per second at 200, 300 and 400 °C. All are for the bare face, and count from reactants that lie apart, so crowding changes them. A rate is the constant times each reactant's coverage, and a landing's is for one site at its dose's pressure. The bonds and the prefactor are rev-vdW-DF2's, and the prefactor goes with the electronic barrier at 300 °C. The lists of fastest steps rank only scissions, chosen transfers and desorption, and not additions or most other reverse steps, which may be faster.", "cycle": {"simulation": "rev-vdW-DF2's at 325 °C", "outcome": "self-limited growth", "its last cycle's balance for each Ni atom, to two figures, without traces but with side reactions, which an endless supply of gas can make huge": "Ni(iPr-dad)2(g) + 14 O2(g) → Ni(s) + 0.13 CH3CN(g) + 11 CO2(g) + 3.9 HCN(g) + 0.45 CO(g) + 9.8 H2(g) + 4.1 H2O(g)", "route": "One closed route along that cycle's net flows, for one unit of Ni. Others run beside it, so its net reaction needn't be the balance. On balance this route takes up no NH3.", "net": {"reaction": "Ni(iPr-dad)2(g) + 25/2 O2(g) → Ni(s) + 12 CO2(g) + 4 HCN(g) + 13 H2(g) + H2O(g)", "electronic energy, and free energy at 200, 300 and 400 °C with each gas at 1 bar, in eV": {"rev-vdW-DF2": [-39.74, -52.68, -54.84, -57.04], "r²SCAN+rVV10": [-37.74, -50.68, -52.84, -55.04], "optB88-vdW": [-40.18, -53.12, -55.28, -57.48], "RPBE": [-41.49, -54.43, -56.59, -58.79]}, "agreement": "The functionals agree on the sign at 300 °C, where they differ by up to 3.75 eV, or 7% of its mean size.", "by_other_methods": {"about": "Enthalpy at 298 K, partly from measurement. The gases and the solid's free atoms are in each method, in Gaussians, with rev-vdW-DF2's vibrations. The atoms condense by their elements' measured enthalpies of sublimation (CRC Handbook, 2000), and a compound forms from its elements in rev-vdW-DF2. It has no spin–orbit coupling, whose lowering of a heavy atom would put deposition further downhill. No rate or simulation uses it. Against the tabulated enthalpies of 12 reductions of gaseous halides and oxides by H₂, the mean absolute error was 0.46 eV (20% of the mean size) in ωB97M-V, 0.55 (23%) in ωB97M(2) and 0.35 (15%) in CCSD(T). So ωB97M-V missed our pass mark (0.5 eV and 15%). On the 26 reactions by which the slabs' methods were checked, the mean absolute error was 0.72 eV (21% of the mean size) in ωB97M-V, 0.85 (25%) in ωB97M(2) and 0.32 (9.4%) in CCSD(T). On the 3 that burn ligands, the mean absolute error was 1.68 eV (2.7% of the mean size) in ωB97M-V, 1.68 (2.7%) in ωB97M(2) and 0.32 (2.1%) in CCSD(T) (on the 1 that gave a value). No scored case had Rh or Ir. The double hybrid ωB97M(2) can break down on Ni and Co complexes: it gives 4.0 eV for Ni(CO)4 → Ni + 4 CO, over twice CCSD(T)'s 1.9. No scored case had Co.", "enthalpy_at_25_°C_eV": {"ωB97M-V": -44.39, "ωB97M(2)": -44.72}}}, "doses": [{"dose": "Ni(iPr-dad)2", "sum": "Ni(iPr-dad)2(g) + 2 CN* → Ni(s) + 2 CCHNCC* + 4 HCN(g) + 13 H2(g) + 3 C2*", "steps": [{"step": "Ni(iPr-dad)2(g) → Ni(iPr-dad)2*", "rev-vdW-DF2": [-2.99, 0.0, 3.6, 3.6, 3.6], "r²SCAN+rVV10": [-3.67, 0.0, 3.6, 3.6, 3.6], "optB88-vdW": [-3.04, 0.0, 3.6, 3.6, 3.6], "RPBE": [1.14, 1.14, -17.4, -15.3, -13.7]}, {"step": "Ni(iPr-dad)2* → Ni(CH3CH(CH3)NCHCHNC(CH3)CH3)(iPr-dad)* + H*", "rev-vdW-DF2": [-0.85, 0.75, 7.4, 8.5, 9.3], "r²SCAN+rVV10": [-0.99, 0.53, 9.7, 10.5, 11.0], "optB88-vdW": [-0.72, 0.81, 6.8, 8.0, 8.9], "RPBE": [-0.58, 0.92, 5.6, 7.1, 8.1], "bonds_at_the_saddle": "C–H 1.44 Å", "log10_prefactor": 15.1}, {"step": "Ni(CH3CH(CH3)NCHCHNC(CH3)CH3)(iPr-dad)* → Ni(iPr-dad)* + CH3CH(CH3)NCHCHNC(CH3)CH3*", "rev-vdW-DF2": [-0.05, 1.17, 0.6, 2.8, 4.3], "r²SCAN+rVV10": [0.11, 1.28, -0.6, 1.8, 3.5], "optB88-vdW": [-0.07, 1.09, 1.4, 3.4, 4.9], "RPBE": [-0.7, 1.0, 2.4, 4.3, 5.6], "bonds_at_the_saddle": "Ni–N 2.72 Å", "log10_prefactor": 13.0}, {"step": "Ni(iPr-dad)* → Ni(CH3CH(CH3)NCHCHNC(CH3)CH3)* + H*", "rev-vdW-DF2": [-0.03, 0.56, 8.7, 9.5, 10.0], "r²SCAN+rVV10": [-0.18, 0.53, 9.0, 9.7, 10.3], "optB88-vdW": [0.06, 0.64, 7.8, 8.8, 9.4], "RPBE": [0.08, 0.83, 5.9, 7.1, 8.0], "bonds_at_the_saddle": "C–H 1.60 Å", "log10_prefactor": 14.4}, {"step": "Ni(CH3CH(CH3)NCHCHNC(CH3)CH3)* → Ni* + CH3CH(CH3)NCHCHNC(CH3)CH3*", "note": "Its top is the highest of several saddles.", "rev-vdW-DF2": [0.25, 0.75, 3.7, 5.1, 6.0], "r²SCAN+rVV10": [0.34, 0.92, 1.9, 3.6, 4.7], "optB88-vdW": [0.26, 0.77, 3.5, 4.9, 5.8], "RPBE": [0.25, 1.11, -0.1, 1.9, 3.3], "bonds_at_the_saddle": "Ni–N 2.78 Å", "log10_prefactor": 11.6}, {"step": "CH3CH(CH3)NCHCHNC(CH3)CH3* → CH3CH(CH3)NCHCNC(CH3)CH3* + H*", "times": "2", "rev-vdW-DF2": [-0.22, 0.41, 10.3, 10.8, 11.2], "r²SCAN+rVV10": [-0.22, 0.44, 9.9, 10.6, 11.0], "optB88-vdW": [-0.17, 0.49, 9.4, 10.1, 10.6], "RPBE": [-0.21, 0.43, 10.0, 10.6, 11.0], "bonds_at_the_saddle": "C–H 1.64 Å", "log10_prefactor": 14.4}, {"step": "CH3CH(CH3)NCHCNC(CH3)CH3* → CH3CH(CH3)NCHCNC(CH2)CH3* + H*", "times": "2", "rev-vdW-DF2": [0.05, 0.81, 5.0, 6.2, 7.1], "r²SCAN+rVV10": [0.0, 0.81, 5.0, 6.2, 7.0], "optB88-vdW": [0.2, 0.92, 3.8, 5.2, 6.2], "RPBE": [0.59, 1.24, 0.4, 2.4, 3.9], "bonds_at_the_saddle": "C–H 1.42 Å", "log10_prefactor": 13.3}, {"step": "CH3CH(CH3)NCHCNC(CH2)CH3* → CH3CH(CH3)NCHCNC(CH2)CH2* + H*", "times": "2", "rev-vdW-DF2": [-0.13, 0.54, 8.2, 9.0, 9.5], "r²SCAN+rVV10": [-0.1, 0.6, 7.6, 8.5, 9.1], "optB88-vdW": [-0.12, 0.58, 7.8, 8.6, 9.3], "RPBE": [0.02, 0.66, 6.9, 7.9, 8.7], "bonds_at_the_saddle": "C–H 1.44 Å", "log10_prefactor": 13.7}, {"step": "CH3CH(CH3)NCHCNC(CH2)CH2* → CH3CH(CH2)NCHCNC(CH2)CH2* + H*", "times": "2", "rev-vdW-DF2": [0.15, 0.79, 5.8, 6.9, 7.8], "r²SCAN+rVV10": [0.02, 0.78, 5.9, 7.1, 7.9], "optB88-vdW": [0.26, 0.89, 4.7, 6.1, 7.1], "RPBE": [0.53, 1.08, 2.7, 4.4, 5.6], "bonds_at_the_saddle": "C–H 1.59 Å", "log10_prefactor": 13.9}, {"step": "CH3CH(CH2)NCHCNC(CH2)CH2* → CH3CH(CH)NCHCNC(CH2)CH2* + H*", "times": "2", "rev-vdW-DF2": [-0.18, 0.42, 9.9, 10.5, 11.0], "r²SCAN+rVV10": [-0.12, 0.44, 9.8, 10.4, 10.9], "optB88-vdW": [-0.11, 0.5, 9.1, 9.8, 10.4], "RPBE": [-0.08, 0.5, 9.1, 9.8, 10.4], "bonds_at_the_saddle": "C–H 1.68 Å", "log10_prefactor": 14.3}, {"step": "CH3CH(CH)NCHCNC(CH2)CH2* → CH3CH(C)NCHCNC(CH2)CH2* + H*", "times": "2", "rev-vdW-DF2": [-0.14, 0.58, 8.1, 9.0, 9.6], "r²SCAN+rVV10": [0.04, 0.78, 6.0, 7.2, 8.1], "optB88-vdW": [-0.13, 0.63, 7.6, 8.6, 9.2], "RPBE": [-0.16, 0.59, 8.1, 9.0, 9.6], "bonds_at_the_saddle": "C–H 1.49 Å", "log10_prefactor": 14.1}, {"step": "CH3CH(C)NCHCNC(CH2)CH2* → CH3CH(C)NCHCNC(CH)CH2* + H*", "times": "2", "rev-vdW-DF2": [0.43, 1.08, 3.6, 5.4, 6.6], "r²SCAN+rVV10": [0.51, 1.2, 2.4, 4.3, 5.7], "optB88-vdW": [0.57, 1.23, 2.0, 4.0, 5.5], "RPBE": [0.61, 1.3, 1.3, 3.5, 5.0], "bonds_at_the_saddle": "C–H 1.83 Å", "log10_prefactor": 14.9}, {"step": "CH3CH(C)NCHCNC(CH)CH2* → CH3CH(C)NCHCNCCH2* + CH*", "times": "2", "rev-vdW-DF2": [0.21, 0.43, 8.5, 9.3, 9.8], "r²SCAN+rVV10": [0.34, 0.48, 8.0, 8.9, 9.5], "optB88-vdW": [0.14, 0.44, 8.4, 9.2, 9.8], "RPBE": [0.12, 0.43, 8.5, 9.3, 9.8], "bonds_at_the_saddle": "C–C 1.93 Å", "log10_prefactor": 13.1}, {"step": "CH3CH(C)NCHCNCCH2* → CH3CH(C)NCHCNCCH* + H*", "times": "2", "rev-vdW-DF2": [-0.12, 0.64, 7.6, 8.6, 9.3], "r²SCAN+rVV10": [-0.1, 0.65, 7.5, 8.6, 9.3], "optB88-vdW": [-0.12, 0.66, 7.3, 8.4, 9.2], "RPBE": [-0.18, 0.57, 8.3, 9.2, 9.9], "bonds_at_the_saddle": "C–H 1.65 Å", "log10_prefactor": 14.3}, {"step": "CH3CH(C)NCHCNCCH* → CH3CH(C)NCHCNC* + CH*", "times": "2", "rev-vdW-DF2": [-0.23, 0.86, 3.8, 5.3, 6.4], "r²SCAN+rVV10": [-0.18, 0.9, 3.4, 5.0, 6.1], "optB88-vdW": [-0.17, 0.87, 3.7, 5.2, 6.3], "RPBE": [-0.11, 0.86, 3.8, 5.3, 6.4], "bonds_at_the_saddle": "C–C 2.08 Å", "log10_prefactor": 12.9}, {"step": "CH3CH(C)NCHCNC* → CH3CH(C)NCHC* + CN*", "times": "2", "rev-vdW-DF2": [-0.28, 0.64, 6.8, 8.0, 8.8], "r²SCAN+rVV10": [-0.4, 0.6, 7.3, 8.4, 9.1], "optB88-vdW": [-0.3, 0.61, 7.1, 8.2, 9.0], "RPBE": [-0.54, 0.57, 7.6, 8.6, 9.3], "bonds_at_the_saddle": "N–C 1.89 Å", "log10_prefactor": 13.6}, {"step": "CH3CH(C)NCHC* → CH3C(C)NCHC* + H*", "times": "2", "rev-vdW-DF2": [-0.48, 0.55, 8.9, 9.7, 10.3], "r²SCAN+rVV10": [-0.54, 0.48, 9.6, 10.2, 10.7], "optB88-vdW": [-0.44, 0.62, 8.2, 9.1, 9.7], "RPBE": [-0.44, 0.72, 7.1, 8.2, 8.9], "bonds_at_the_saddle": "C–H 1.52 Å", "log10_prefactor": 14.5}, {"step": "CH3C(C)NCHC* → CH2C(C)NCHC* + H*", "times": "2", "rev-vdW-DF2": [0.56, 1.25, 0.3, 2.3, 3.8], "r²SCAN+rVV10": [0.56, 1.39, -1.2, 1.1, 2.7], "optB88-vdW": [0.71, 1.37, -1.0, 1.3, 2.9], "RPBE": [1.1, 1.68, -4.4, -1.5, 0.5], "bonds_at_the_saddle": "C–H 1.56 Å", "log10_prefactor": 13.3}, {"step": "CH2C(C)NCHC* → CHC(C)NCHC* + H*", "times": "2", "rev-vdW-DF2": [0.08, 0.65, 7.5, 8.5, 9.3], "r²SCAN+rVV10": [0.18, 0.73, 6.7, 7.9, 8.7], "optB88-vdW": [0.12, 0.7, 7.0, 8.1, 8.9], "RPBE": [0.17, 0.75, 6.5, 7.7, 8.6], "bonds_at_the_saddle": "C–H 1.78 Å", "log10_prefactor": 14.3}, {"step": "CHC(C)NCHC* → CCHNCC* + CH*", "times": "2", "rev-vdW-DF2": [-0.17, 0.68, 6.4, 7.6, 8.5], "r²SCAN+rVV10": [-0.18, 0.71, 6.0, 7.3, 8.2], "optB88-vdW": [-0.21, 0.69, 6.3, 7.5, 8.4], "RPBE": [-0.27, 0.69, 6.3, 7.5, 8.4], "bonds_at_the_saddle": "C–C 1.94 Å", "log10_prefactor": 13.6}, {"step": "2 CH* → C2H2*", "times": "3", "rev-vdW-DF2": [-0.32, 0.75, 5.0, 6.5, 7.4], "r²SCAN+rVV10": [-0.52, 0.66, 6.0, 7.3, 8.1], "optB88-vdW": [-0.28, 0.78, 4.6, 6.1, 7.2], "RPBE": [-0.31, 0.78, 4.7, 6.2, 7.2], "bonds_at_the_saddle": "C–C 1.90 Å", "log10_prefactor": 13.0}, {"step": "C2H2* → CHC* + H*", "times": "3", "rev-vdW-DF2": [0.31, 1.13, 2.9, 4.8, 6.1], "r²SCAN+rVV10": [0.29, 1.13, 2.9, 4.8, 6.2], "optB88-vdW": [0.34, 1.17, 2.4, 4.4, 5.8], "RPBE": [0.39, 1.24, 1.7, 3.9, 5.3], "bonds_at_the_saddle": "C–H 1.77 Å", "log10_prefactor": 14.7}, {"step": "CHC* → C2* + H*", "times": "3", "rev-vdW-DF2": [0.51, 1.3, 1.0, 3.1, 4.7], "r²SCAN+rVV10": [0.42, 1.28, 1.2, 3.3, 4.8], "optB88-vdW": [0.53, 1.35, 0.4, 2.6, 4.2], "RPBE": [0.57, 1.35, 0.4, 2.7, 4.3], "bonds_at_the_saddle": "C–H 1.46 Å", "log10_prefactor": 14.5}, {"step": "CN* + H* → HCN*", "times": "4", "rev-vdW-DF2": [-0.07, 1.0, 3.3, 5.2, 6.5], "r²SCAN+rVV10": [0.06, 1.1, 2.3, 4.3, 5.7], "optB88-vdW": [-0.07, 1.02, 3.1, 5.0, 6.3], "RPBE": [-0.09, 1.0, 3.3, 5.2, 6.5], "bonds_at_the_saddle": "C–H 1.66 Å", "log10_prefactor": 13.9}, {"step": "HCN* → HCN(g)", "times": "4", "rev-vdW-DF2": [1.7, 1.7, -0.9, 2.2, 4.3], "r²SCAN+rVV10": [1.92, 1.92, -3.2, 0.3, 2.7], "optB88-vdW": [1.55, 1.55, 0.7, 3.5, 5.4], "RPBE": [0.83, 0.83, 8.3, 9.8, 10.8], "log10_prefactor": 17.1}, {"step": "2 H* → H2*, with no saddle by assumption", "times": "13", "note": "Many starts of H2* fell apart as they relaxed on the learned potential PET-MAD, so the simulation lets it split and rejoin with no saddle, beside any path that has one. DFT didn't test that.", "reaction_energy_eV": {"rev-vdW-DF2": 0.82, "r²SCAN+rVV10": 0.85, "optB88-vdW": 0.79, "RPBE": 0.76}}, {"step": "H2* → H2(g)", "times": "13", "rev-vdW-DF2": [0.26, 0.26, 11.8, 12.2, 12.4], "r²SCAN+rVV10": [0.35, 0.35, 10.9, 11.4, 11.7], "optB88-vdW": [0.2, 0.2, 12.5, 12.7, 12.9], "RPBE": [0.0, 0.0, 13.0, 13.1, 13.1], "log10_prefactor": 14.4}, {"step": "Ni* → Ni(s)", "reaction_energy_eV": {"rev-vdW-DF2": -1.17, "r²SCAN+rVV10": -1.26, "optB88-vdW": -1.11, "RPBE": -1.05}}]}, {"dose": "O2", "sum": "2 CCHNCC* + 25/2 O2(g) + 3 C2* → 12 CO2(g) + H2O(g) + 2 CN*", "steps": [{"step": "CCHNCC* → CCHNC* + C*", "times": "2", "rev-vdW-DF2": [0.31, 1.31, -0.9, 1.5, 3.2], "r²SCAN+rVV10": [0.44, 1.37, -1.5, 1.0, 2.7], "optB88-vdW": [0.34, 1.37, -1.6, 0.9, 2.7], "RPBE": [0.43, 1.43, -2.2, 0.4, 2.3], "bonds_at_the_saddle": "C–C 1.98 Å", "log10_prefactor": 13.0}, {"step": "CCHNC* → CHC* + CN*", "times": "2", "rev-vdW-DF2": [-0.03, 1.13, 2.2, 4.2, 5.7], "r²SCAN+rVV10": [-0.44, 0.94, 4.2, 5.9, 7.1], "optB88-vdW": [0.02, 1.1, 2.6, 4.5, 5.9], "RPBE": [0.2, 1.25, 0.9, 3.2, 4.8], "bonds_at_the_saddle": "C–N 2.03 Å", "log10_prefactor": 14.2}, {"step": "O2(g) → O2*", "times": "25/2", "rev-vdW-DF2": [-1.67, 0.0, 5.2, 5.1, 5.1], "r²SCAN+rVV10": [-1.82, 0.0, 5.2, 5.1, 5.1], "optB88-vdW": [-1.73, 0.0, 5.2, 5.1, 5.1], "RPBE": [-0.91, 0.0, 5.2, 5.1, 5.1]}, {"step": "O2* → 2 O*, with no saddle by assumption", "times": "25/2", "note": "Many starts of O2* fell apart as they relaxed on the learned potential PET-MAD, so the simulation lets it split and rejoin with no saddle, beside any path that has one. DFT didn't test that.", "reaction_energy_eV": {"rev-vdW-DF2": -3.28, "r²SCAN+rVV10": -3.46, "optB88-vdW": -3.27, "RPBE": -3.09}}, {"step": "CHC* + O* → CHCO*", "times": "2", "rev-vdW-DF2": [0.09, 1.81, -5.9, -2.6, -0.2], "r²SCAN+rVV10": [0.19, 1.97, -7.6, -4.0, -1.4], "optB88-vdW": [0.12, 1.82, -6.0, -2.7, -0.3], "RPBE": [-0.1, 1.78, -5.6, -2.3, 0.0], "bonds_at_the_saddle": "C–O 1.85 Å", "log10_prefactor": 13.3}, {"step": "CHCO* → CO* + CH*", "times": "2", "rev-vdW-DF2": [-0.83, 0.31, 10.2, 10.8, 11.2], "r²SCAN+rVV10": [-0.58, 0.49, 8.3, 9.2, 9.8], "optB88-vdW": [-0.88, 0.3, 10.3, 10.9, 11.2], "RPBE": [-0.91, 0.24, 10.9, 11.4, 11.7], "bonds_at_the_saddle": "C–C 1.80 Å", "log10_prefactor": 13.5}, {"step": "C2* + O* → CCO*", "times": "3", "rev-vdW-DF2": [-0.54, 1.76, -5.3, -2.1, 0.2], "r²SCAN+rVV10": [-0.28, 1.91, -7.0, -3.5, -1.0], "optB88-vdW": [-0.6, 1.76, -5.4, -2.1, 0.2], "RPBE": [-1.0, 1.76, -5.4, -2.1, 0.2], "bonds_at_the_saddle": "C–O 1.77 Å", "log10_prefactor": 13.4}, {"step": "CCO* → CO* + C*", "times": "3", "rev-vdW-DF2": [-0.28, 0.92, 3.3, 4.9, 6.0], "r²SCAN+rVV10": [-0.11, 1.04, 2.0, 3.9, 5.1], "optB88-vdW": [-0.22, 0.98, 2.6, 4.3, 5.5], "RPBE": [0.0, 1.12, 1.1, 3.1, 4.5], "bonds_at_the_saddle": "C–C 1.82 Å", "log10_prefactor": 13.0}, {"step": "CH* + O* → HCO*", "times": "2", "rev-vdW-DF2": [0.52, 1.46, -2.2, 0.5, 2.4], "r²SCAN+rVV10": [0.6, 1.5, -2.7, 0.2, 2.1], "optB88-vdW": [0.49, 1.47, -2.3, 0.4, 2.4], "RPBE": [0.38, 1.47, -2.3, 0.5, 2.4], "bonds_at_the_saddle": "C–O 1.78 Å", "log10_prefactor": 13.4}, {"step": "HCO* → CO* + H*", "times": "2", "rev-vdW-DF2": [-1.26, 0.21, 11.3, 11.7, 11.9], "r²SCAN+rVV10": [-1.22, 0.16, 11.8, 12.1, 12.2], "optB88-vdW": [-1.21, 0.25, 10.9, 11.3, 11.6], "RPBE": [-1.31, 0.22, 11.2, 11.6, 11.8], "bonds_at_the_saddle": "C–H 1.17 Å", "log10_prefactor": 13.5}, {"step": "C* + O* → CO*", "times": "5", "rev-vdW-DF2": [-1.17, 1.65, -4.0, -1.0, 1.2], "r²SCAN+rVV10": [-1.05, 1.74, -5.0, -1.8, 0.5], "optB88-vdW": [-1.19, 1.65, -4.0, -1.0, 1.2], "RPBE": [-1.51, 1.6, -3.4, -0.5, 1.6], "bonds_at_the_saddle": "C–O 1.83 Å", "log10_prefactor": 13.6}, {"step": "CO* + O* → CO2*", "times": "12", "rev-vdW-DF2": [1.13, 1.62, -3.8, -0.8, 1.4], "r²SCAN+rVV10": [1.22, 1.52, -2.7, 0.1, 2.1], "optB88-vdW": [1.07, 1.62, -3.7, -0.7, 1.4], "RPBE": [0.49, 1.59, -3.4, -0.5, 1.6], "bonds_at_the_saddle": "O–C 1.59 Å", "log10_prefactor": 13.5}, {"step": "CO2* → CO2(g)", "times": "12", "rev-vdW-DF2": [0.15, 0.15, 12.5, 12.6, 12.7], "r²SCAN+rVV10": [0.22, 0.22, 11.8, 12.0, 12.2], "optB88-vdW": [0.21, 0.21, 11.9, 12.1, 12.3], "RPBE": [-0.08, 0.0, 13.0, 13.1, 13.1], "log10_prefactor": 14.0}, {"step": "H* + O* → OH*", "times": "2", "rev-vdW-DF2": [0.22, 1.25, 1.0, 3.3, 4.9], "r²SCAN+rVV10": [0.03, 1.3, 0.5, 2.9, 4.5], "optB88-vdW": [0.19, 1.28, 0.8, 3.1, 4.7], "RPBE": [0.18, 1.23, 1.3, 3.5, 5.1], "bonds_at_the_saddle": "O–H 1.32 Å", "log10_prefactor": 14.3}, {"step": "2 OH* → H2O* + O*", "rev-vdW-DF2": [0.25, 0.59, 7.3, 8.3, 9.1], "r²SCAN+rVV10": [0.7, 0.83, 4.8, 6.2, 7.3], "optB88-vdW": [0.26, 0.58, 7.4, 8.4, 9.1], "RPBE": [-0.01, 0.44, 8.9, 9.6, 10.2], "bonds_at_the_saddle": "O–H 1.65 Å, H–O 1.02 Å", "log10_prefactor": 13.5}, {"step": "H2O* → H2O(g)", "rev-vdW-DF2": [0.44, 0.44, 10.6, 11.2, 11.6], "r²SCAN+rVV10": [0.59, 0.59, 9.0, 9.9, 10.5], "optB88-vdW": [0.46, 0.46, 10.4, 11.0, 11.5], "RPBE": [0.05, 0.05, 13.0, 13.1, 13.1], "log10_prefactor": 15.1}]}]}, "competing_reactions": {"fastest_steps_of_each_reactant_and_ligand": {"Ni(iPr-dad)2*": [{"step": "Ni(iPr-dad)2* → Ni(CH3CH(CH3)NCHCHNC(CH3)CH3)(iPr-dad)* + H*", "values": "as above"}, {"step": "Ni(iPr-dad)2* + O* → Ni(CH3CH(CH3)NCHCHNC(CH3)CH3)(iPr-dad)* + OH*", "rev-vdW-DF2": [-0.63, 1.01, 3.6, 5.2, 6.3], "r²SCAN+rVV10": [-0.96, 0.95, 4.2, 5.7, 6.7], "optB88-vdW": [-0.54, 1.06, 3.1, 4.8, 5.9], "RPBE": [-0.4, 1.31, 0.4, 2.6, 4.1], "bonds_at_the_saddle": "C–H 1.53 Å, H–O 1.15 Å", "log10_prefactor": 14.0}, {"step": "Ni(iPr-dad)2* → Ni(iPr-dad)* + iPr-dad*", "note": "Its top is the highest of several saddles.", "rev-vdW-DF2": [-0.73, 1.77, -3.8, -0.5, 1.8], "r²SCAN+rVV10": [-0.8, 1.74, -3.4, -0.2, 2.0], "optB88-vdW": [-0.66, 1.66, -2.6, 0.4, 2.6], "RPBE": [-1.09, 1.22, 2.1, 4.3, 5.9], "bonds_at_the_saddle": "Ni–N 2.81 Å", "log10_prefactor": 15.1}, {"step": "Ni(iPr-dad)2* → Ni(iPr-dad)2(g)", "rev-vdW-DF2": [2.99, 2.99, -9.9, -4.3, -0.5], "r²SCAN+rVV10": [3.67, 3.67, -17.2, -10.4, -5.6], "optB88-vdW": [3.04, 3.04, -10.5, -4.8, -0.8], "RPBE": [-1.14, 0.0, 13.0, 13.1, 13.1], "log10_prefactor": 21.9}], "O2*": [{"step": "O2* → 2 O*", "rev-vdW-DF2": [-3.28, 0.04, 12.4, 12.4, 12.5], "r²SCAN+rVV10": [-3.46, 0.01, 12.7, 12.7, 12.7], "optB88-vdW": [-3.27, 0.04, 12.3, 12.4, 12.4], "RPBE": [-3.09, 0.07, 12.0, 12.1, 12.2], "bonds_at_the_saddle": "O–O 1.51 Å", "log10_prefactor": 12.7}, {"step": "O2* → O2(g)", "rev-vdW-DF2": [1.67, 1.67, -0.8, 2.2, 4.2], "r²SCAN+rVV10": [1.82, 1.82, -2.5, 0.8, 3.1], "optB88-vdW": [1.73, 1.73, -1.4, 1.7, 3.8], "RPBE": [0.91, 0.91, 7.3, 8.9, 10.0], "log10_prefactor": 16.9}], "NH3*": [{"step": "NH3* → NH3(g)", "rev-vdW-DF2": [0.98, 0.98, 5.8, 7.3, 8.4], "r²SCAN+rVV10": [1.05, 1.05, 5.0, 6.7, 7.9], "optB88-vdW": [0.99, 0.99, 5.7, 7.3, 8.4], "RPBE": [0.47, 0.47, 11.1, 11.8, 12.2], "log10_prefactor": 15.9}, {"step": "NH3* + N* → NH2* + NH*", "rev-vdW-DF2": [-0.27, 0.93, 3.7, 5.1, 6.2], "r²SCAN+rVV10": [-0.42, 0.9, 4.0, 5.3, 6.3], "optB88-vdW": [-0.25, 0.94, 3.6, 5.1, 6.1], "RPBE": [-0.13, 0.98, 3.1, 4.7, 5.7], "bonds_at_the_saddle": "N–H 1.16 Å, N–H 1.55 Å", "log10_prefactor": 13.3}, {"step": "NH3* + O* → NH2* + OH*", "rev-vdW-DF2": [0.24, 1.02, 3.0, 4.7, 5.9], "r²SCAN+rVV10": [-0.02, 0.79, 5.3, 6.7, 7.6], "optB88-vdW": [0.25, 1.0, 3.1, 4.8, 6.1], "RPBE": [0.4, 1.07, 2.4, 4.3, 5.6], "bonds_at_the_saddle": "N–H 2.39 Å, H–O 0.98 Å", "log10_prefactor": 13.6}, {"step": "NH3* → NH2* + H*", "rev-vdW-DF2": [0.02, 1.26, 0.5, 2.5, 4.0], "r²SCAN+rVV10": [-0.06, 1.28, 0.3, 2.4, 3.9], "optB88-vdW": [0.07, 1.32, -0.2, 2.0, 3.5], "RPBE": [0.22, 1.45, -1.5, 0.9, 2.6], "bonds_at_the_saddle": "N–H 1.50 Å", "log10_prefactor": 13.6}], "iPr-dad*": [{"step": "iPr-dad* → 2 CH3CH(CH3)NCH*", "rev-vdW-DF2": [-0.11, 0.45, 8.7, 9.5, 10.1], "r²SCAN+rVV10": [0.08, 0.59, 7.3, 8.3, 9.1], "optB88-vdW": [-0.09, 0.51, 8.2, 9.1, 9.7], "RPBE": [-0.33, 0.44, 8.9, 9.6, 10.2], "bonds_at_the_saddle": "C–C 1.88 Å", "log10_prefactor": 13.5}, {"step": "iPr-dad* → CH3CH(CH3)NCHCHNC(CH3)CH3* + H*", "rev-vdW-DF2": [-0.17, 0.73, 6.7, 7.8, 8.5], "r²SCAN+rVV10": [-0.09, 0.8, 5.9, 7.2, 8.0], "optB88-vdW": [-0.14, 0.82, 5.7, 7.0, 7.8], "RPBE": [-0.19, 0.98, 4.0, 5.6, 6.7], "bonds_at_the_saddle": "C–H 1.54 Å", "log10_prefactor": 14.2}, {"step": "iPr-dad* + O* → CH3CH(CH3)NCHCHNC(CH3)CH3* + OH*", "rev-vdW-DF2": [0.05, 1.03, 3.9, 5.6, 6.8], "r²SCAN+rVV10": [-0.05, 1.01, 4.1, 5.7, 6.9], "optB88-vdW": [0.05, 1.06, 3.6, 5.3, 6.5], "RPBE": [-0.01, 1.06, 3.6, 5.3, 6.5], "bonds_at_the_saddle": "C–H 1.38 Å, H–O 1.22 Å", "log10_prefactor": 14.6}, {"step": "iPr-dad* → iPr-dad(g)", "rev-vdW-DF2": [2.66, 2.66, -8.1, -3.2, 0.2], "r²SCAN+rVV10": [3.2, 3.2, -13.8, -8.0, -3.9], "optB88-vdW": [2.65, 2.65, -7.9, -3.1, 0.3], "RPBE": [0.09, 0.09, 13.0, 13.1, 13.1], "log10_prefactor": 20.2}]}, "the_precursor_alone": {"about": "One dose and purge of the precursor on the clean face at 400 °C, in rev-vdW-DF2's simulation.", "gases_given_off_less_taken_up_per_nm2": {"H2(g)": 15, "HCN(g)": 1.8, "Ni(iPr-dad)2(g)": -1.1}, "left_on_each_nm2": {"CCHNCC*": 2.8, "CHCC*": 1.6, "C2*": 0.31}, "one_of_its_routes": "Ni(iPr-dad)2(g) → Ni(s) + 2 CCHNCC* + 2 HCN(g) + 2 CHCC* + 13 H2(g)", "steps": [{"step": "Ni(iPr-dad)2(g) → Ni(iPr-dad)2*", "values": "as above"}, {"step": "Ni(iPr-dad)2* → Ni(CH3CH(CH3)NCHCHNC(CH3)CH3)(iPr-dad)* + H*", "values": "as above"}, {"step": "Ni(CH3CH(CH3)NCHCHNC(CH3)CH3)(iPr-dad)* → Ni(iPr-dad)* + CH3CH(CH3)NCHCHNC(CH3)CH3*", "values": "as above"}, {"step": "Ni(iPr-dad)* → Ni(CH3CH(CH3)NCHCHNC(CH3)CH3)* + H*", "values": "as above"}, {"step": "Ni(CH3CH(CH3)NCHCHNC(CH3)CH3)* → Ni* + CH3CH(CH3)NCHCHNC(CH3)CH3*", "values": "as above"}, {"step": "CH3CH(CH3)NCHCHNC(CH3)CH3* → CH3CH(CH3)NCHCNC(CH3)CH3* + H*", "times": "2", "values": "as above"}, {"step": "CH3CH(CH3)NCHCNC(CH3)CH3* → CH3CH(CH3)NCHCNC(CH2)CH3* + H*", "times": "2", "values": "as above"}, {"step": "CH3CH(CH3)NCHCNC(CH2)CH3* → CH3CH(CH3)NCHCNC(CH2)CH2* + H*", "times": "2", "values": "as above"}, {"step": "CH3CH(CH3)NCHCNC(CH2)CH2* → CH3CH(CH2)NCHCNC(CH2)CH2* + H*", "times": "2", "values": "as above"}, {"step": "CH3CH(CH2)NCHCNC(CH2)CH2* → CH3CH(CH)NCHCNC(CH2)CH2* + H*", "times": "2", "values": "as above"}, {"step": "CH3CH(CH)NCHCNC(CH2)CH2* → CH3CH(C)NCHCNC(CH2)CH2* + H*", "times": "2", "values": "as above"}, {"step": "CH3CH(C)NCHCNC(CH2)CH2* → CH3CH(C)NCHCNC(CH)CH2* + H*", "times": "2", "values": "as above"}, {"step": "CH3CH(C)NCHCNC(CH)CH2* → CH3CH(C)NCHCNCCH2* + CH*", "times": "2", "values": "as above"}, {"step": "CH3CH(C)NCHCNCCH2* → CH3CH(C)NCHCNCCH* + H*", "times": "2", "values": "as above"}, {"step": "CH3CH(C)NCHCNCCH* → CH3CH(C)NCHCNC* + CH*", "times": "2", "values": "as above"}, {"step": "CH3CH(C)NCHCNC* → CH3CH(C)NCHC* + CN*", "times": "2", "values": "as above"}, {"step": "CH3CH(C)NCHC* → CH3C(C)NCHC* + H*", "times": "2", "values": "as above"}, {"step": "CH3C(C)NCHC* → CH2C(C)NCHC* + H*", "times": "2", "values": "as above"}, {"step": "CH2C(C)NCHC* → CHC(C)NCHC* + H*", "times": "2", "values": "as above"}, {"step": "CHC(C)NCHC* → CCHNCC* + CH*", "times": "2", "values": "as above"}, {"step": "2 CH* → C2H2*", "times": "2", "values": "as above"}, {"step": "C2H2* → CHC* + H*", "times": "2", "values": "as above"}, {"step": "CHC* → C2* + H*", "times": "2", "values": "as above"}, {"step": "CN* + H* → HCN*", "times": "2", "values": "as above"}, {"step": "HCN* → HCN(g)", "times": "2", "values": "as above"}, {"step": "C2* + CH* → CHCC*", "times": "2", "rev-vdW-DF2": [-0.22, 0.92, 3.3, 5.0, 6.2], "r²SCAN+rVV10": [-0.19, 1.01, 2.4, 4.3, 5.6], "optB88-vdW": [-0.23, 0.95, 3.0, 4.8, 6.0], "RPBE": [-0.25, 0.96, 2.9, 4.7, 5.9], "bonds_at_the_saddle": "C–C 1.94 Å", "log10_prefactor": 13.1}, {"step": "2 H* → H2*, with no saddle by assumption", "times": "13", "values": "as above"}, {"step": "H2* → H2(g)", "times": "13", "values": "as above"}, {"step": "Ni* → Ni(s)", "values": "as above"}]}, "by_thermodynamics": {"about": "Each reactant's most favourable overall reaction by itself or with the film, whatever its rate, among the calculated solids and this network's gases, by rev-vdW-DF2's free energy at 300 °C.", "Ni(iPr-dad)2": {"reaction": "Ni(iPr-dad)2(g) → Ni(s) + 8 C(s) + 2 N2(g) + 8 CH4(g)", "electronic energy, and free energy at 200, 300 and 400 °C with each gas at 1 bar, in eV": {"rev-vdW-DF2": [-4.5, -11.27, -12.51, -13.73], "r²SCAN+rVV10": [-4.63, -11.39, -12.64, -13.86], "optB88-vdW": [-4.61, -11.37, -12.62, -13.84], "RPBE": [-6.03, -12.8, -14.04, -15.27]}, "agreement": "The functionals agree on the sign at 300 °C, where they differ by up to 1.53 eV, or 12% of its mean size."}, "O2": {"reaction": "2 Ni(s) + O2(g) → 2 NiO(s)", "electronic energy, and free energy at 200, 300 and 400 °C with each gas at 1 bar, in eV": {"rev-vdW-DF2": [-2.99, -2.14, -1.96, -1.79], "r²SCAN+rVV10": [-5.02, -4.16, -3.99, -3.82], "optB88-vdW": [-3.4, -2.54, -2.37, -2.2], "RPBE": [-2.08, -1.22, -1.05, -0.88]}, "agreement": "The functionals agree on the sign at 300 °C, where they differ by up to 2.94 eV, or 126% of its mean size."}, "NH3": {"reaction": "NH3(g) → 3/2 H2(g) + 1/2 N2(g)", "electronic energy, and free energy at 200, 300 and 400 °C with each gas at 1 bar, in eV": {"rev-vdW-DF2": [0.84, -0.01, -0.12, -0.24], "r²SCAN+rVV10": [0.99, 0.14, 0.03, -0.09], "optB88-vdW": [0.77, -0.08, -0.19, -0.31], "RPBE": [0.8, -0.05, -0.16, -0.28]}, "agreement": "The functionals disagree on the sign at 300 °C, where they differ by up to 0.22 eV, or 176% of its mean size."}}, "decomposition_in_the_gas": {"method": "Single points in Gaussian bases in our DFT code, on PBE0-D3(BJ) structures, for the single steps that a search with the learned potential OrbMol-v2 found likeliest. Saddles have transition-state theory's rates, and bonds that break without one a ceiling, from rejoining at every collision. The rates are for 10 Pa of the vapour in 100 Pa of N2, and are forward ones alone, so less is lost where the products rejoin. Surfaces, chains and routes of several steps aren't counted, and can be far faster. Against 5 measured rates of silanes' and aluminium alkyls' eliminations at high pressure, the rates were off by a mean factor of 18.1 in ωB97M-V, 19.8 in PBE0-D3(BJ) and 86.0 in r²SCAN-D4. As free-energy barriers, in ωB97M-V, 8 differences between them of over 0.2 eV (0.68 on average) were 29% off, and 100% had the right sign. So ωB97M-V missed our pass mark (tenfold, with differences under 50% off and 85% right in sign). No transition metal's rate was checked, nor the slowing at low pressure. These rates aren't in the simulation.", "Ni(iPr-dad)2": {"fastest_at_400_°C": "Ni(iPr-dad)2 → Ni(iPr-dad) + iPr-dad", "doubts": ["Some of these results are doubtful; see the notes after them."], "log10 of a ceiling on the calculated channels' forward rate per second at 200, 300 and 400 °C": {"ωB97M-V": [-4.8, -0.2, 3.0], "PBE0-D3(BJ)": [-4.6, -0.4, 2.6], "r²SCAN-D4": [-3.1, 0.8, 3.5], "ωB97M(2)": [-3.0, 1.3, 4.3]}, "notes_on_the_results": {"doubts": ["The fastest channel, Ni(iPr-dad)2 → Ni(iPr-dad) + iPr-dad, needs a change of spin, so its real rate may be lower by many powers of ten."]}}, "O2": {"fastest_at_400_°C": "O2 → 2 O", "log10 of a ceiling on the calculated channels' forward rate per second at 200, 300 and 400 °C": {"ωB97M-V": [-48.3, -38.7, -32.0], "PBE0-D3(BJ)": [-49.1, -39.4, -32.5], "r²SCAN-D4": [-51.4, -41.2, -34.1], "ωB97M(2)": [-47.9, -38.4, -31.7], "CCSD(T)": [-45.8, -36.6, -30.2]}}, "NH3": {"fastest_at_400_°C": "NH3 → NH2 + H", "log10 of a ceiling on the calculated channels' forward rate per second at 200, 300 and 400 °C": {"ωB97M-V": [-38.2, -29.6, -23.6], "PBE0-D3(BJ)": [-36.8, -28.6, -22.7], "r²SCAN-D4": [-36.3, -28.1, -22.3], "ωB97M(2)": [-38.4, -29.8, -23.8], "CCSD(T)": [-37.9, -29.4, -23.5]}}}}, "simulated_growth": {"about": "Simulated every 25 °C. Growth is the metal's atoms a nm² in the last cycle, and counts from 0.15. It's unlimited, as in chemical vapour deposition, if it's over 30 or if a dose of the precursor by itself still deposits over a quarter as much after 200 to 1,900 s of it, on the shared steps, which lack any traps or routes that this cycle's add. That deposit may then still be changing, by tenfold or more. What one reactant deposits otherwise is named at about that share, and etching is a net loss of the metal. Such rates assume an endless supply of gas. Self-limited growth needn't be saturated, since the cycle may clear the residues that stop a reactant by itself. A window is where growth is self-limited, the metal's share of the deposit is within 9 at.% of the film's, the precursor doesn't go on depositing with its residues, and no foreign solid is named. One is named only if it's favoured at the end of every dose (in unlimited growth, of the precursor's), among the elements and the incomplete set of compounds, nearly all binary, that were calculated. The face also has to hold over one atom a nm² of each of its foreign elements, even if only in whole ligands, so a solid may be favoured within a window too. Of several, the one that gains most for each of its atoms is named, though another may be more stable. Where the cycles swing, and no solid passes that test in all of them, one that passes it in over half of them is named. All four functionals put every checked deposition from a halide, a carbonyl or RuO4 too far uphill, by about half of its enthalpy's mean size, so a lack of growth, or etching, may be false even where they agree.", "doubt": "With no Hubbard U, rev-vdW-DF2 forms NiO from its elements with a static energy of -1.50 eV, 40% less in size than r²SCAN+rVV10's -2.51, so it may miss an oxide. The precursor's carbon has no sink in the model's main runs, so any that stays shuts the face, and limits the growth by assumption. A lack of deposition by the precursor alone, or a window's upper end, is therefore no sign that it's stable. In the other limit, if its carbon can also become graphite with no barrier, which may be too easy, the precursor alone first goes on depositing at 200 °C in rev-vdW-DF2. Only bare C atoms and chains become graphite, so any other fragments can jam the face, and delay that by over 100 K. NiO leaves as fast as its vapour pressure in the model allows at 550 to 650 °C in RPBE. That rate is an upper bound, and the pressure can be several powers of ten off, so any etching, onset or end of growth there is unsure. Near or below the simulated amounts of O*, DFT's layers rebuild the face or react, so their saturation is unsure, and a real face may go on reacting.", "rev-vdW-DF2": {"outcomes": {"50 to 75 °C": "no growth of Ni, with solid NiO favoured", "100 to 175 °C": "no growth of Ni, with solid C favoured", "200 to 225 °C": "self-limited growth, with solid C favoured", "250 to 650 °C": "self-limited growth"}, "°C": [100, 150, 200, 250, 300, 350, 400], "Ni in a cycle": [0, 0, 0.86, 1.1, 1.2, 1.2, 1.5], "Ni from the precursor alone, with no sink for its carbon": [0.0089, 0, 0, 0, 0, 0, 0], "Ni from the precursor alone, if its residues can form solids, and its carbon graphite, with no barrier": [0.0089, 0, 0.21, 1.9, 13, 130, 950], "C left in broken ligands by its first dose": [8.4, 13, 18, 17, 17, 17, 16], "at_175_°C_where_the_cycles_give_no_growth": {"left_on_each_nm2": {"O*": 9.5, "NiO(iPr-dad)*": 1.3, "CCHNCC*": 0.35, "CCHNC*": 0.32}, "most_limiting_step": "None was confirmed. Making Ni(iPr-dad)* → Ni(CH3CH(CH3)NCHCHNC(CH3)CH3)* + H* ten times faster both ways raises the growth a few cycles later from 1.8e-05 to 0.00057, the most of 51 tried that pile up no residue, but that gain fades. Over the last 20 of 200 more cycles the mean growth is 1.5e-07 with that haste, and 1.6e-08 without. No other step was followed so long."}}, "r²SCAN+rVV10": {"outcomes": {"50 to 200 °C": "no growth of Ni, with solid NiO favoured", "225 °C": "self-limited growth, with solid C favoured", "250 to 650 °C": "self-limited growth"}, "°C": [100, 150, 200, 250, 300, 350, 400], "Ni in a cycle": [0, 0, 0, 1.5, 1.5, 1.3, 1.2], "Ni from the precursor alone, with no sink for its carbon": [0, 0.013, 0, 0, 0, 0, 0], "Ni from the precursor alone, if its residues can form solids, and its carbon graphite, with no barrier": [0, 0.02, 0.08, 1.8, 4.5, 33, 230], "C left in broken ligands by its first dose": [8.3, 8.6, 14, 18, 18, 17, 16], "at_200_°C_where_the_cycles_give_no_growth": {"left_on_each_nm2": {"O*": 12, "CN*": 3.9, "NiO(iPr-dad)*": 0.52}, "most_limiting_step": "The face is still slowly filling with C, of which the doses remove less than they bring."}}, "optB88-vdW": {"outcomes": {"50 to 125 °C": "no growth of Ni, with solid NiO favoured", "150 to 175 °C": "no growth of Ni, with solid C favoured", "200 °C": "no growth of Ni, with solid NiO favoured", "225 °C": "self-limited growth, with solid C favoured", "250 to 650 °C": "self-limited growth"}, "°C": [100, 150, 200, 250, 300, 350, 400], "Ni in a cycle": [0, 0, 0, 1.0, 1.2, 1.2, 1.4], "Ni from the precursor alone, with no sink for its carbon": [0, 0, 0, 0, 0, 0, 0], "Ni from the precursor alone, if its residues can form solids, and its carbon graphite, with no barrier": [0, 0, 0.044, 1.1, 4.4, 41, 320], "C left in broken ligands by its first dose": [9.2, 18, 18, 18, 18, 17, 17], "at_200_°C_where_the_cycles_give_no_growth": {"left_on_each_nm2": {"O*": 9.5, "NiO(iPr-dad)*": 1.5, "CN*": 0.32}, "most_limiting_step": "O2* → O2(g), in the dose and purge of NH3. Its barrier on the bare face is 1.73 eV. Made ten times faster both ways, it raises the growth a few cycles later from 2.6e-08 to 7.7e-08, the most of 1 tried that pile up no residue. Over the last 20 of 200 more cycles the mean growth is 6.5e-08 with that haste, and 2.1e-08 without."}}, "RPBE": {"outcomes": {"50 to 200 °C": "no growth of Ni, with solid NiO favoured", "225 to 575 °C": "no growth of Ni", "600 to 650 °C": "etching"}, "°C": [100, 150, 200, 250, 300, 350, 400], "Ni in a cycle": [0, 0, 0, 0, 0, 0, 0], "Ni from the precursor alone, with no sink for its carbon": [0, 0, 0, 0, 0, 0, 0], "Ni from the precursor alone, if its residues can form solids, and its carbon graphite, with no barrier": [0, 0, 0, 0, 0, 0, 0], "C left in broken ligands by its first dose": [0, 0, 0, 0, 0, 0, 0], "at_400_°C_where_the_cycles_give_no_growth": {"left_on_each_nm2": {"O*": 5.2}}}, "rev-vdW-DF2, if every adsorbate crowds every other": {"50 to 75 °C": "no growth of Ni, with solid Ni3N (which is unstable to its elements at 300 °C, and so stands for an impure film) favoured", "100 °C": "no growth of Ni, with solid NiO favoured", "125 to 275 °C": "no growth of Ni, with solid C favoured", "300 to 325 °C": "self-limited growth", "350 °C": "no growth of Ni", "375 to 650 °C": "self-limited growth"}}, "one_simulated_cycle": {"about": "Cycle 4 of rev-vdW-DF2's simulation at 325 °C, on each nm². Only the largest amounts are given.", "doses": [{"dose": "Ni(iPr-dad)2", "gases_given_off_less_taken_up": {"H2(g)": 12, "HCN(g)": 4.6, "H2O(g)": 2.9, "Ni(iPr-dad)2(g)": -1.2, "CO2(g)": 0.81, "CO(g)": 0.55, "CH3CN(g)": 0.16}, "left_after_its_purge": {"O*": 4.4, "CCHNCC*": 3.2, "CHCC*": 0.89, "C2*": 0.36, "CCHNC*": 0.064}}, {"dose": "O2", "gases_given_off_less_taken_up": {"O2(g)": -17, "CO2(g)": 13, "H2O(g)": 2.1, "H2(g)": 0.019, "HCN(g)": 0.0073}, "left_after_its_purge": {"O*": 9.5, "CN*": 3.3}}, {"dose": "NH3", "gases_given_off_less_taken_up": {"HCN(g)": 0.082, "NH3(g)": -0.05, "H2O(g)": 0.034, "N2(g)": 0.022}, "left_after_its_purge": {"O*": 9.4, "CN*": 3.2}}]}, "simulated_window_up_to_400_°C": {"rev-vdW-DF2": "250 to 400 °C", "r²SCAN+rVV10": "250 to 400 °C", "optB88-vdW": "250 to 400 °C", "RPBE": "none", "agreement": "The functionals disagree on whether there is one.", "rev-vdW-DF2, if every adsorbate crowds every other": "300 to 325 and 375 to 400 °C", "rev-vdW-DF2, if the steps whose tops weren't found have no barrier": "250 to 400 °C", "what the precursor's own deposition leaves of each window if its carbon can also become graphite with no barrier": {"rev-vdW-DF2": "none", "r²SCAN+rVV10": "none", "optB88-vdW": "none"}, "caveat": "Within rev-vdW-DF2's window, a long dose of the precursor by itself favours solid C. It might go on decomposing on that solid, which the model can't show, so a real window may end far lower.", "solids_within_a_cycle": "At 325 °C rev-vdW-DF2 favours solid C after Ni(iPr-dad)2, by 0.90 eV an atom; and NiO after O2, by 0.39 eV an atom; and Ni3N (which is unstable to its elements at 300 °C, and so stands for an impure film) after NH3, by 0.08 eV an atom. The model keeps such atoms on top, for another dose to remove, so a real film may be less pure, or that solid.", "self-limited growth, without the window's other conditions": {"rev-vdW-DF2": "200 to 400 °C", "r²SCAN+rVV10": "225 to 400 °C", "optB88-vdW": "225 to 400 °C", "RPBE": "none"}}}